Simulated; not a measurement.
{"formula": "LiScO2", "space_group": "I4_1/amd", "property": "point defect", "of": {"defect": "interstitial Li"}, "method": {"name": "DD-RSH-CAM supercell at one k-point, with the atoms held where r²SCAN left them after a search in PBEsol, and corrected for its size", "program": "VASP 6.6.1, with our DFT code for the band gap and the permittivities, and pydefect 0.10.1 for the correction"}, "notes": ["Charges from +1 to −1 were calculated, in a supercell of 96 atoms whose images lie 10.0 Å apart. There, at one mean-value k-point, away from Γ, VASP relaxed seven defect structures with PBEsol, and then, with r²SCAN, the best at each charge that the defect held. A relaxation stops, often at its first step in the second functional, once it is predicted to gain under 4 meV more in the first or 8 meV in the second, and that gain is counted. One that runs out of steps may have up to 50 meV left. The size correction (after Kumagai and Oba) uses a static permittivity of 17 to 35 by axis.", "Only its likeliest places were calculated, so a lower one may have been missed. Only the nearest neighbours are listed, so longer bonds may be left out.", "In our tests on nine oxides of Zn, Cd or main-group metals, DD-RSH-CAM's gap was always wider than the measured one, by 0.7 eV on average. So this gap may be too wide, and levels may lie nearer one edge or both than is given.", "The remaining notes are on the crystal's structure and ground state.", "The gap in r²SCAN is typically 20 to 30% too narrow, by our tests."], "caution": "The crystal's structure or ground state is in some doubt; see the notes after the results.", "structure": {"origin_choice": 2, "cell": {"a": 4.18, "c": 9.277}, "sites": [["Li", "4a", 0, 0.75, 0.125], ["Sc", "4b", 0, 0.25, 0.375], ["O", "8e", 0, 0.25, 0.1461]], "relaxed_in": "r²SCAN", "starting_structure": "a calculated one from the Materials Project"}, "values": {"host_band_gap_eV": 7.45, "stable_charges": [1, 0], "further_charges_may_be_stable": true, "transition_levels": [{"charges": "+1/0", "above_valence_band_eV": 7.06, "below_conduction_band_eV": 0.4}]}, "ground_state": {"method": "r²SCAN", "program": "our DFT code", "energy_above_hull_meV_per_atom": 0, "magnetic_order": "none"}, "notes_on_the_results": {"notes": ["VASP then ran DD-RSH-CAM on two of the defect's structures and on the perfect cell, with the atoms held. Those are the states that were stable in r²SCAN or might become so, and the hybrid hasn't tested any other charge. The valence-band top is the perfect cell's highest level, moved by r²SCAN's step from its k-point to the true top, and the gap of 7.5 eV is DD-RSH-CAM's by our DFT code. DD-RSH-CAM's share of exact exchange falls from 100% at short range to 25% at long range, which is the inverse of the crystal's electronic permittivity, and is half way between at 0.3 Å.", "As the Fermi level rises through the gap, the defect's charge goes from +1 to 0. (+1/0) lies 7.06 eV above the valence-band top and 0.40 eV below the conduction-band bottom. No negative state was found to be stable in the gap (but no starting structure put a second electron into the first one's distortion).", "Counting from the valence-band top, the study from r²SCAN's energies, in HSE06's gap of 5.8 eV, has (+1/0) at 5.27 eV. That puts (+1/0) 0.49 eV below HSE06's conduction-band bottom. That study's energy at a charge of 0 isn't plain r²SCAN's, whose self-interaction tends to spread a carrier. The trapped electron's energy is taken from its orbital, as calculated in the same structure without that carrier.", "At a charge of +1, it has 4 O at 1.80 to 2.11 Å and 1 Li at 1.95 Å, and one Li atom has moved 0.8 Å away from it. At a charge of 0, with one unpaired electron and 73% of the atoms' spin on two Sc, it has 4 O at 1.78 to 2.16 Å and 1 Li at 1.94 Å, and one Li atom has moved 0.8 Å away from it.", "With self-interaction taken out, the study in r²SCAN traps an electron 0.49 eV from the conduction-band bottom, at a charge of 0. Methods can differ by half an eV or more on such a carrier, even on one structure.", "The remaining notes are on the crystal's structure and ground state.", "Learned potentials relaxed some other structures of this formula and put them higher, and DFT didn't calculate them, so one may still be lower."], "on_the_method": {"known_error": "This sort of defect wasn't checked systematically, but donors' levels deeper than 0.1 eV were 0.4 eV from measured ones on average, and anion vacancies' 0.2 eV."}}, "run_times": {"this_property": ["Our DFT code, r²SCAN DFPT permittivity and Born charges with their ground state (8 atoms, 128 k-points, further k-points of its own for the field's response): 12 s on 4 vCPUs (Intel Xeon Platinum 8259CL).", "Our DFT code, RPA@r²SCAN dielectric matrix at one q-point with its ground state (8 atoms, 9 k-points, 728 empty bands, 150 eV screening cutoff): 11 s on 4 vCPUs (Intel Xeon).", "Our DFT code, DD-RSH-CAM single point (8 atoms, 75 k-points): 11 s on 16 vCPUs (Intel Xeon).", "Our DFT code, DD-RSH-CAM's screened stand-in single point with band energies (8 atoms, 75 k-points, bands at 2 k-points): 22 s on 16 vCPUs (Intel Xeon).", "Our DFT code, r²SCAN single point (8 atoms, 128 k-points): 4 s on 4 vCPUs (Intel Xeon 6975P-C).", "Our DFT code, HSE06 single point with band energies (8 atoms, 75 k-points, bands at 2 k-points): 14 s on 16 vCPUs (Intel Xeon).", "Our DFT code, r²SCAN single point with band energies (8 atoms, 245 k-points, bands at 4 k-points): 10 s on 4 vCPUs (Intel Xeon).", "Our DFT code, r²SCAN DFPT Γ-point phonons, permittivity and Born charges with their ground state (8 atoms, 128 k-points, further k-points of its own for the field's response): 22 s on 4 vCPUs (AMD EPYC).", "pydefect, finite-size charge corrections, 14 runs: 2 to 5 s each on 4 vCPUs, summing to 43 s.", "Its runs, timed or not, include those on the perfect crystal, and the semilocal search for the defect's structures."]}}